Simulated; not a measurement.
{"series": "Ions by the loss of Et from MgEtX, in the gas", "what_changes": "the ligand X", "about": "These values are gathered from the members' own records, and the series may have further members that aren't given here. A pair of members is compared in the methods that have both. The methods disagree on it if two put it in opposite orders, each by more than any stated margin, and it's otherwise too close to tell if one is within that margin. Signs are counted likewise. A percentage is null where the mean size is within the margin. Agreement between methods doesn't show that they're right.", "quantities": [{"quantity": "the threshold at 0 K of dissociative attachment, with the electron on what is lost, in eV", "methods_and_checks": ["A threshold is the least energy that an electron has to bring for the parts at rest, with no barrier or resonance calculated, and a negative one means that the step gives out energy. Single points in PySCF, in a triple-zeta basis with diffuse functions (quadruple zeta for CCSD(T)), on ωB97X-D3(BJ) structures, with a shared spin–orbit shift and, unless the value is vertical, zero-point energy. A member may never have been made. Each ion has the lowest form that any start reached. Other isomers weren't searched for, and may lie lower. Thresholds of attachment aren't checked against measurements."], "members": [{"member": "e⁻ + MgHEt → MgH + C2H5⁻ (X = H)", "ωB97M-V": 2.72, "PBE0-D3(BJ)": 2.61, "r²SCAN-D4": 2.53, "B2GP-PLYP-D3(BJ)": 2.68, "CCSD(T)": 2.66}, {"member": "e⁻ + MgEt2 → MgEt + C2H5⁻ (X = Et)", "ωB97M-V": 2.64, "PBE0-D3(BJ)": 2.54, "r²SCAN-D4": 2.46, "B2GP-PLYP-D3(BJ)": 2.6, "CCSD(T)": 2.62}, {"member": "e⁻ + MgEtCl → MgCl + C2H5⁻ (X = Cl)", "ωB97M-V": 2.73, "PBE0-D3(BJ)": 2.63, "r²SCAN-D4": 2.54, "B2GP-PLYP-D3(BJ)": 2.67, "CCSD(T)": 2.67}, {"member": "e⁻ + MgEt(NH2) → Mg(NH2) + C2H5⁻ (X = NH2, amido)", "ωB97M-V": 2.76, "PBE0-D3(BJ)": 2.64, "r²SCAN-D4": 2.54, "B2GP-PLYP-D3(BJ)": 2.69, "CCSD(T)": 2.68}, {"member": "e⁻ + MgEt(OH) → Mg(OH) + C2H5⁻ (X = OH, hydroxo)", "ωB97M-V": 2.75, "PBE0-D3(BJ)": 2.64, "r²SCAN-D4": 2.53, "B2GP-PLYP-D3(BJ)": 2.68, "CCSD(T)": 2.67}], "agreement": {"margin": 0.05, "all methods": {"on_each_member's_sign": {"agree": 5, "disagree": 0}, "on_each_pair's_order": {"agree": 1, "disagree": 0, "too_close_to_tell": 9}}, "PBE0-D3(BJ) against ωB97M-V": {"on_each_member's_sign": {"agree": 5, "disagree": 0}, "on_each_pair's_order": {"agree": 4, "disagree": 0, "too_close_to_tell": 6}, "mean_difference": -0.108, "mean_absolute_difference_as_percent_of_the_mean_size": 4.0, "mean_absolute_difference_in_changes_between_members_as_percent_of_their_mean_size": 18.5}, "r²SCAN-D4 against ωB97M-V": {"on_each_member's_sign": {"agree": 5, "disagree": 0}, "on_each_pair's_order": {"agree": 4, "disagree": 0, "too_close_to_tell": 6}, "mean_difference": -0.2, "mean_absolute_difference_as_percent_of_the_mean_size": 7.4, "mean_absolute_difference_in_changes_between_members_as_percent_of_their_mean_size": 40.7}, "B2GP-PLYP-D3(BJ) against ωB97M-V": {"on_each_member's_sign": {"agree": 5, "disagree": 0}, "on_each_pair's_order": {"agree": 4, "disagree": 0, "too_close_to_tell": 6}, "mean_difference": -0.056, "mean_absolute_difference_as_percent_of_the_mean_size": 2.1, "mean_absolute_difference_in_changes_between_members_as_percent_of_their_mean_size": 33.3}, "CCSD(T) against ωB97M-V": {"on_each_member's_sign": {"agree": 5, "disagree": 0}, "on_each_pair's_order": {"agree": 1, "disagree": 0, "too_close_to_tell": 9}, "mean_difference": -0.06, "mean_absolute_difference_as_percent_of_the_mean_size": 2.2, "mean_absolute_difference_in_changes_between_members_as_percent_of_their_mean_size": 51.9}}}, {"quantity": "the threshold at 0 K of dissociative ionisation, in eV", "methods_and_checks": ["A threshold is the least energy that an electron has to bring for the parts at rest, with no barrier or resonance calculated, and a negative one means that the step gives out energy. Single points in PySCF, in a triple-zeta basis with diffuse functions (quadruple zeta for CCSD(T)), on ωB97X-D3(BJ) structures, with a shared spin–orbit shift and, unless the value is vertical, zero-point energy. A member may never have been made. Each ion has the lowest form that any start reached. Other isomers weren't searched for, and may lie lower. The check that follows covers only the members that are marked as within it. On 16 measured thresholds of dissociative ionisation (of halomethanes, three hydrides and three carbonyls), ωB97M-V is off by a mean of 0.25 eV (2.1%), which passes the limit of 3% that was set beforehand, as do its trends."], "members": [{"member": "e⁻ + MgHEt → MgH⁺ + C2H5 + 2 e⁻ (X = H)", "ωB97M-V": 9.33, "PBE0-D3(BJ)": 9.29, "r²SCAN-D4": 9.18, "B2GP-PLYP-D3(BJ)": 9.31, "CCSD(T)": 9.36}, {"member": "e⁻ + MgEt2 → MgEt⁺ + C2H5 + 2 e⁻ (X = Et)", "ωB97M-V": 8.77, "PBE0-D3(BJ)": 8.66, "r²SCAN-D4": 8.56, "B2GP-PLYP-D3(BJ)": 8.66, "CCSD(T)": 8.79}, {"member": "e⁻ + MgEtCl → MgCl⁺ + C2H5 + 2 e⁻ (X = Cl)", "ωB97M-V": 10.11, "PBE0-D3(BJ)": 10.07, "r²SCAN-D4": 9.89, "B2GP-PLYP-D3(BJ)": 10.09, "CCSD(T)": 10.15}, {"member": "e⁻ + MgEt(NH2) → Mg(NH2)⁺ + C2H5 + 2 e⁻ (X = NH2, amido)", "ωB97M-V": 9.5, "PBE0-D3(BJ)": 9.45, "r²SCAN-D4": 9.28, "B2GP-PLYP-D3(BJ)": 9.47, "CCSD(T)": 9.53}, {"member": "e⁻ + MgEt(OH) → Mg(OH)⁺ + C2H5 + 2 e⁻ (X = OH, hydroxo)", "ωB97M-V": 9.84, "PBE0-D3(BJ)": 9.79, "r²SCAN-D4": 9.57, "B2GP-PLYP-D3(BJ)": 9.81, "CCSD(T)": 9.83}], "agreement": {"margin": 0.05, "all methods": {"on_each_member's_sign": {"agree": 5, "disagree": 0}, "on_each_pair's_order": {"agree": 10, "disagree": 0}}, "PBE0-D3(BJ) against ωB97M-V": {"on_each_member's_sign": {"agree": 5, "disagree": 0}, "on_each_pair's_order": {"agree": 10, "disagree": 0}, "mean_difference": -0.058, "mean_absolute_difference_as_percent_of_the_mean_size": 0.6, "mean_absolute_difference_in_changes_between_members_as_percent_of_their_mean_size": 4.7}, "r²SCAN-D4 against ωB97M-V": {"on_each_member's_sign": {"agree": 5, "disagree": 0}, "on_each_pair's_order": {"agree": 10, "disagree": 0}, "mean_difference": -0.214, "mean_absolute_difference_as_percent_of_the_mean_size": 2.3, "mean_absolute_difference_in_changes_between_members_as_percent_of_their_mean_size": 7.8}, "B2GP-PLYP-D3(BJ) against ωB97M-V": {"on_each_member's_sign": {"agree": 5, "disagree": 0}, "on_each_pair's_order": {"agree": 10, "disagree": 0}, "mean_difference": -0.042, "mean_absolute_difference_as_percent_of_the_mean_size": 0.4, "mean_absolute_difference_in_changes_between_members_as_percent_of_their_mean_size": 6.0}, "CCSD(T) against ωB97M-V": {"on_each_member's_sign": {"agree": 5, "disagree": 0}, "on_each_pair's_order": {"agree": 10, "disagree": 0}, "mean_difference": 0.022, "mean_absolute_difference_as_percent_of_the_mean_size": 0.3, "mean_absolute_difference_in_changes_between_members_as_percent_of_their_mean_size": 3.4}}}, {"quantity": "the threshold at 0 K of dissociative attachment, with the electron on what remains, in eV", "methods_and_checks": ["A threshold is the least energy that an electron has to bring for the parts at rest, with no barrier or resonance calculated, and a negative one means that the step gives out energy. Single points in PySCF, in a triple-zeta basis with diffuse functions (quadruple zeta for CCSD(T)), on ωB97X-D3(BJ) structures, with a shared spin–orbit shift and, unless the value is vertical, zero-point energy. A member may never have been made. Each ion has the lowest form that any start reached. Other isomers weren't searched for, and may lie lower. Thresholds of attachment aren't checked against measurements."], "members": [{"member": "e⁻ + MgHEt → MgH⁻ + C2H5 (X = H)", "ωB97M-V": 1.63, "PBE0-D3(BJ)": 1.44, "r²SCAN-D4": 1.37, "B2GP-PLYP-D3(BJ)": 1.64, "CCSD(T)": 1.57}, {"member": "e⁻ + MgEt2 → MgEt⁻ + C2H5 (X = Et)", "ωB97M-V": 1.54, "PBE0-D3(BJ)": 1.35, "r²SCAN-D4": 1.28, "B2GP-PLYP-D3(BJ)": 1.48, "CCSD(T)": 1.46}, {"member": "e⁻ + MgEtCl → MgCl⁻ + C2H5 (X = Cl)", "ωB97M-V": 0.87, "PBE0-D3(BJ)": 0.73, "r²SCAN-D4": 0.71, "B2GP-PLYP-D3(BJ)": 0.85, "CCSD(T)": 0.86}, {"member": "e⁻ + MgEt(NH2) → Mg(NH2)⁻ + C2H5 (X = NH2, amido)", "ωB97M-V": 1.43, "PBE0-D3(BJ)": 1.25, "r²SCAN-D4": 1.18, "B2GP-PLYP-D3(BJ)": 1.39, "CCSD(T)": 1.36}, {"member": "e⁻ + MgEt(OH) → Mg(OH)⁻ + C2H5 (X = OH, hydroxo)", "ωB97M-V": 1.32, "PBE0-D3(BJ)": 1.14, "r²SCAN-D4": 1.09, "B2GP-PLYP-D3(BJ)": 1.3, "CCSD(T)": 1.29}], "agreement": {"margin": 0.05, "all methods": {"on_each_member's_sign": {"agree": 5, "disagree": 0}, "on_each_pair's_order": {"agree": 10, "disagree": 0}}, "PBE0-D3(BJ) against ωB97M-V": {"on_each_member's_sign": {"agree": 5, "disagree": 0}, "on_each_pair's_order": {"agree": 10, "disagree": 0}, "mean_difference": -0.176, "mean_absolute_difference_as_percent_of_the_mean_size": 13.0, "mean_absolute_difference_in_changes_between_members_as_percent_of_their_mean_size": 6.3}, "r²SCAN-D4 against ωB97M-V": {"on_each_member's_sign": {"agree": 5, "disagree": 0}, "on_each_pair's_order": {"agree": 10, "disagree": 0}, "mean_difference": -0.232, "mean_absolute_difference_as_percent_of_the_mean_size": 17.1, "mean_absolute_difference_in_changes_between_members_as_percent_of_their_mean_size": 13.2}, "B2GP-PLYP-D3(BJ) against ωB97M-V": {"on_each_member's_sign": {"agree": 5, "disagree": 0}, "on_each_pair's_order": {"agree": 10, "disagree": 0}, "mean_difference": -0.026, "mean_absolute_difference_as_percent_of_the_mean_size": 2.2, "mean_absolute_difference_in_changes_between_members_as_percent_of_their_mean_size": 9.2}, "CCSD(T) against ωB97M-V": {"on_each_member's_sign": {"agree": 5, "disagree": 0}, "on_each_pair's_order": {"agree": 10, "disagree": 0}, "mean_difference": -0.05, "mean_absolute_difference_as_percent_of_the_mean_size": 3.7, "mean_absolute_difference_in_changes_between_members_as_percent_of_their_mean_size": 10.3}}}]}